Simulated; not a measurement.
{"material": "amorphous Zr₀.₇Ti₀.₃O₂ on GaN", "family": "amorphous insulators on GaN and silicon carbide", "design": {"channel": "GaN", "host": "Zr", "guest": "Ti", "share": 0.3, "nitrogen": 0}, "what": "one periodic stack of amorphous Zr₀.₇Ti₀.₃O₂ and GaN(0001), with two interfaces", "formula": "Ga120Ti11Zr25H18N120O81", "method": "Quenched from the melt with the learned potential PET-MAD, and partly relaxed in r²SCAN with the channel's inner planes held. The barriers use this stack's line-up, HSE06 edges for the channel, and dielectric-dependent PBE0 edges for the vibrating glass. The channel is two mirrored halves, whose backs are capped with hydrogen and face each other across a gap.", "check_against_measurements": {"summary": "Barriers for holes were compared with 18 photoemission values from three groups, mostly of simple oxides on GaN. A change of insulator within one group's values was 0.63 eV off, against 1.03 eV for predicting no change, but among the metal oxides alone it was hardly better than predicting no change. Barriers for electrons failed the same check (1.6 eV off, no better than no change), and oxynitrides, the interface's own dipole and the other properties are unchecked.", "properties": {"barrier for holes": {"bar": "missed, with an error in a change of 0.63 eV, where 0.5 was allowed and predicting no change gives 1.03", "least_change_taken_as_resolved": "0.65 eV"}}, "failed": {"barrier for electrons": "an error in a change of 1.63 eV, against a bar of 0.50 and 1.60 for predicting no change"}}, "known_limit": "Against 12 measured cases on GaN and SiC, ten of this method's conduction edges were within about 0.8 eV, as often high as low. MgO's was about 3 eV too low, and that of an oxide of Al and Ti 1.5 eV too high. So a change in the barrier for electrons between insulators was no better than predicting none.", "caveats": ["By our own rule, a cell is partly crystallised if its cations' strongest Bragg peak is over half a perfect crystal's. Glassy ones have 0.15 to 0.4 of it, and some lie between.", "The hybrid's gaps of these glasses can miss those of real films by about 2 eV either way. Silica's is 9.9 eV against a measured 8.9 (Afanas'ev and Stesmans, 2000), and MgO's barriers on GaN are 2.3 eV for holes and 0.1 for electrons, against a measured 1.2 and 2.8 (Supardan and colleagues, 2019)."], "against_photoemission": "This very pair wasn't compared. In the check's ZrO₂ on GaN, the insulator's conduction edge over the channel's valence edge is 0.32 eV below one group's measured value, and the barrier for holes is 0.75 eV above one group's measured value. This design may miss by another amount.", "quench_ps": 13.8, "partly_crystallised": false, "strongest_bragg_peak_of_the_cations": 0.265, "barriers_ev": {"electrons": 1.571, "holes": 0.248}, "r2scan_gap_at_one_k_point_ev": 2.014, "largest_force_left_ev_angstrom": 0.22, "structure_from_learned_potential": {"lattice_angstrom": [[9.567, 5.524, 0.0], [-9.567, 5.524, 0.0], [0.0, 0.0, 45.9]], "sites_fractional": [["Ga", 0.0062, 0.5052, 0.6107], ["Ga", 0.1678, 0.8332, 0.6102], ["Ga", 0.9984, 0.9947, 0.6143], ["Ga", 0.1682, 0.333, 0.6107], ["Ga", 0.3362, 0.6713, 0.612], ["Ga", 0.335, 0.1727, 0.6084], ["Ga", 0.5041, 0.5012, 0.6114], ["Ga", 0.6671, 0.8344, 0.6093], ["Ga", 0.501, 0.0042, 0.6101], ["Ga", 0.6691, 0.3327, 0.611], ["Ga", 0.8313, 0.6673, 0.6092], ["Ga", 0.8365, 0.1684, 0.6116], ["N", 0.1712, 0.6695, 0.5965], ["N", 0.3328, 0.0024, 0.5967], ["N", 0.1616, 0.1629, 0.5973], ["N", 0.3365, 0.5033, 0.5984], ["N", 0.4994, 0.837, 0.5969], ["N", 0.5052, 0.3361, 0.5962], ["N", 0.6648, 0.667, 0.5957], ["N", 0.837, 0.0023, 0.5981], ["N", 0.6706, 0.1684, 0.5971], ["N", 0.8364, 0.5002, 0.5975], ["N", 0.0011, 0.8324, 0.5972], ["N", 0.002, 0.3353, 0.5974], ["Ga", 0.1675, 0.667, 0.5544], ["Ga", 0.3332, 0.0, 0.5544], ["Ga", 0.1648, 0.1654, 0.5549], ["Ga", 0.3341, 0.5008, 0.5553], ["Ga", 0.4994, 0.8336, 0.5546], ["Ga", 0.5013, 0.3343, 0.5542], ["Ga", 0.6659, 0.6663, 0.554], ["Ga", 0.8347, 0.0008, 0.5552], ["Ga", 0.6676, 0.1671, 0.5547], ["Ga", 0.8338, 0.4998, 0.5548], ["Ga", 0.0004, 0.8339, 0.5548], ["Ga", 0.0001, 0.3335, 0.5549], ["N", 0.0, 0.5, 0.5407], ["N", 0.1667, 0.8333, 0.5407], ["N", 0.0, 0.0, 0.5407], ["N", 0.1667, 0.3333, 0.5407], ["N", 0.3333, 0.6667, 0.5407], ["N", 0.3333, 0.1667, 0.5407], ["N", 0.5, 0.5, 0.5407], ["N", 0.6667, 0.8333, 0.5407], ["N", 0.5, 0.0, 0.5407], ["N", 0.6667, 0.3333, 0.5407], ["N", 0.8333, 0.6667, 0.5407], ["N", 0.8333, 0.1667, 0.5407], ["Ga", 0.0, 0.5, 0.4981], ["Ga", 0.1667, 0.8333, 0.4981], ["Ga", 0.0, 0.0, 0.4981], ["Ga", 0.1667, 0.3333, 0.4981], ["Ga", 0.3333, 0.6667, 0.4981], ["Ga", 0.3333, 0.1667, 0.4981], ["Ga", 0.5, 0.5, 0.4981], ["Ga", 0.6667, 0.8333, 0.4981], ["Ga", 0.5, 0.0, 0.4981], ["Ga", 0.6667, 0.3333, 0.4981], ["Ga", 0.8333, 0.6667, 0.4981], ["Ga", 0.8333, 0.1667, 0.4981], ["N", 0.1667, 0.6667, 0.4842], ["N", 0.3333, 1.0, 0.4842], ["N", 0.1667, 0.1667, 0.4842], ["N", 0.3333, 0.5, 0.4842], ["N", 0.5, 0.8333, 0.4842], ["N", 0.5, 0.3333, 0.4842], ["N", 0.6667, 0.6667, 0.4842], ["N", 0.8333, 1.0, 0.4842], ["N", 0.6667, 0.1667, 0.4842], ["N", 0.8333, 0.5, 0.4842], ["N", 0.0, 0.8333, 0.4842], ["N", 1.0, 0.3333, 0.4842], ["Ga", 0.1667, 0.6667, 0.4415], ["Ga", 0.3333, 1.0, 0.4415], ["Ga", 0.1667, 0.1667, 0.4415], ["Ga", 0.3333, 0.5, 0.4415], ["Ga", 0.5, 0.8333, 0.4415], ["Ga", 0.5, 0.3333, 0.4415], ["Ga", 0.6667, 0.6667, 0.4415], ["Ga", 0.8333, 1.0, 0.4415], ["Ga", 0.6667, 0.1667, 0.4415], ["Ga", 0.8333, 0.5, 0.4415], ["Ga", 0.0, 0.8333, 0.4415], ["Ga", 1.0, 0.3333, 0.4415], ["N", 0.0, 0.5, 0.4276], ["N", 0.1667, 0.8333, 0.4276], ["N", 0.0, 0.0, 0.4276], ["N", 0.1667, 0.3333, 0.4276], ["N", 0.3333, 0.6667, 0.4276], ["N", 0.3333, 0.1667, 0.4276], ["N", 0.5, 0.5, 0.4276], ["N", 0.6667, 0.8333, 0.4276], ["N", 0.5, 0.0, 0.4276], ["N", 0.6667, 0.3333, 0.4276], ["N", 0.8333, 0.6667, 0.4276], ["N", 0.8333, 0.1667, 0.4276], ["Ga", 0.0, 0.5, 0.3849], ["Ga", 0.1667, 0.8333, 0.3849], ["Ga", 0.0, 0.0, 0.3849], ["Ga", 0.1667, 0.3333, 0.3849], ["Ga", 0.3333, 0.6667, 0.3849], ["Ga", 0.3333, 0.1667, 0.3849], ["Ga", 0.5, 0.5, 0.3849], ["Ga", 0.6667, 0.8333, 0.3849], ["Ga", 0.5, 0.0, 0.3849], ["Ga", 0.6667, 0.3333, 0.3849], ["Ga", 0.8333, 0.6667, 0.3849], ["Ga", 0.8333, 0.1667, 0.3849], ["N", 0.1667, 0.6667, 0.371], ["N", 0.3333, 1.0, 0.371], ["N", 0.1667, 0.1667, 0.371], ["N", 0.3333, 0.5, 0.371], ["N", 0.5, 0.8333, 0.371], ["N", 0.5, 0.3333, 0.371], ["N", 0.6667, 0.6667, 0.371], ["N", 0.8333, 1.0, 0.371], ["N", 0.6667, 0.1667, 0.371], ["N", 0.8333, 0.5, 0.371], ["N", 0.0, 0.8333, 0.371], ["N", 1.0, 0.3333, 0.371], ["H", 0.3333, 1.0, 0.3488], ["H", 0.1667, 0.1667, 0.3488], ["H", 0.3333, 0.5, 0.3488], ["H", 0.5, 0.8333, 0.3488], ["H", 0.6667, 0.6667, 0.3488], ["H", 0.6667, 0.1667, 0.3488], ["H", 0.8333, 0.5, 0.3488], ["H", 0.0, 0.8333, 0.3488], ["H", 1.0, 0.3333, 0.3488], ["Ga", 0.0011, 0.5013, 0.0074], ["Ga", 0.1631, 0.8341, 0.0005], ["Ga", 0.0034, 0.9999, 0.9973], ["Ga", 0.1691, 0.3366, 0.0012], ["Ga", 0.3364, 0.6651, 0.0018], ["Ga", 0.3319, 0.1659, 0.9995], ["Ga", 0.497, 0.4969, 0.0005], ["Ga", 0.6669, 0.8323, 0.007], ["Ga", 0.4931, 0.9964, 0.9988], ["Ga", 0.6629, 0.3329, 0.998], ["Ga", 0.8317, 0.6678, 0.0004], ["Ga", 0.8381, 0.1677, 0.9973], ["N", 0.1688, 0.668, 0.0147], ["N", 0.3298, 0.9981, 0.0147], ["N", 0.1645, 0.1662, 0.0136], ["N", 0.3343, 0.5002, 0.0156], ["N", 0.5014, 0.8357, 0.0147], ["N", 0.4997, 0.3325, 0.0144], ["N", 0.6643, 0.6645, 0.015], ["N", 0.8357, 0.9996, 0.0129], ["N", 0.6676, 0.1652, 0.011], ["N", 0.8314, 0.4989, 0.0134], ["N", 0.9968, 0.8341, 0.0142], ["N", 0.9996, 0.3335, 0.0147], ["Ga", 0.1683, 0.6686, 0.0576], ["Ga", 0.3331, 0.0003, 0.0566], ["Ga", 0.1668, 0.1659, 0.0561], ["Ga", 0.3337, 0.4997, 0.0573], ["Ga", 0.4993, 0.8344, 0.0575], ["Ga", 0.4996, 0.3327, 0.0564], ["Ga", 0.666, 0.6649, 0.0576], ["Ga", 0.836, 0.0017, 0.0566], ["Ga", 0.6669, 0.1666, 0.055], ["Ga", 0.831, 0.4993, 0.057], ["Ga", 0.9999, 0.8343, 0.0564], ["Ga", 0.0, 0.3318, 0.0574], ["N", 0.0, 0.5, 0.0705], ["N", 0.1667, 0.8333, 0.0705], ["N", 0.0, 0.0, 0.0705], ["N", 0.1667, 0.3333, 0.0705], ["N", 0.3333, 0.6667, 0.0705], ["N", 0.3333, 0.1667, 0.0705], ["N", 0.5, 0.5, 0.0705], ["N", 0.6667, 0.8333, 0.0705], ["N", 0.5, 0.0, 0.0705], ["N", 0.6667, 0.3333, 0.0705], ["N", 0.8333, 0.6667, 0.0705], ["N", 0.8333, 0.1667, 0.0705], ["Ga", 0.0, 0.5, 0.1132], ["Ga", 0.1667, 0.8333, 0.1132], ["Ga", 0.0, 0.0, 0.1132], ["Ga", 0.1667, 0.3333, 0.1132], ["Ga", 0.3333, 0.6667, 0.1132], ["Ga", 0.3333, 0.1667, 0.1132], ["Ga", 0.5, 0.5, 0.1132], ["Ga", 0.6667, 0.8333, 0.1132], ["Ga", 0.5, 0.0, 0.1132], ["Ga", 0.6667, 0.3333, 0.1132], ["Ga", 0.8333, 0.6667, 0.1132], ["Ga", 0.8333, 0.1667, 0.1132], ["N", 0.1667, 0.6667, 0.1271], ["N", 0.3333, 1.0, 0.1271], ["N", 0.1667, 0.1667, 0.1271], ["N", 0.3333, 0.5, 0.1271], ["N", 0.5, 0.8333, 0.1271], ["N", 0.5, 0.3333, 0.1271], ["N", 0.6667, 0.6667, 0.1271], ["N", 0.8333, 1.0, 0.1271], ["N", 0.6667, 0.1667, 0.1271], ["N", 0.8333, 0.5, 0.1271], ["N", 0.0, 0.8333, 0.1271], ["N", 1.0, 0.3333, 0.1271], ["Ga", 0.1667, 0.6667, 0.1697], ["Ga", 0.3333, 1.0, 0.1697], ["Ga", 0.1667, 0.1667, 0.1697], ["Ga", 0.3333, 0.5, 0.1697], ["Ga", 0.5, 0.8333, 0.1697], ["Ga", 0.5, 0.3333, 0.1697], ["Ga", 0.6667, 0.6667, 0.1697], ["Ga", 0.8333, 1.0, 0.1697], ["Ga", 0.6667, 0.1667, 0.1697], ["Ga", 0.8333, 0.5, 0.1697], ["Ga", 0.0, 0.8333, 0.1697], ["Ga", 1.0, 0.3333, 0.1697], ["N", 0.0, 0.5, 0.1837], ["N", 0.1667, 0.8333, 0.1837], ["N", 0.0, 0.0, 0.1837], ["N", 0.1667, 0.3333, 0.1837], ["N", 0.3333, 0.6667, 0.1837], ["N", 0.3333, 0.1667, 0.1837], ["N", 0.5, 0.5, 0.1837], ["N", 0.6667, 0.8333, 0.1837], ["N", 0.5, 0.0, 0.1837], ["N", 0.6667, 0.3333, 0.1837], ["N", 0.8333, 0.6667, 0.1837], ["N", 0.8333, 0.1667, 0.1837], ["Ga", 0.0, 0.5, 0.2263], ["Ga", 0.1667, 0.8333, 0.2263], ["Ga", 0.0, 0.0, 0.2263], ["Ga", 0.1667, 0.3333, 0.2263], ["Ga", 0.3333, 0.6667, 0.2263], ["Ga", 0.3333, 0.1667, 0.2263], ["Ga", 0.5, 0.5, 0.2263], ["Ga", 0.6667, 0.8333, 0.2263], ["Ga", 0.5, 0.0, 0.2263], ["Ga", 0.6667, 0.3333, 0.2263], ["Ga", 0.8333, 0.6667, 0.2263], ["Ga", 0.8333, 0.1667, 0.2263], ["N", 0.1667, 0.6667, 0.2403], ["N", 0.3333, 1.0, 0.2403], ["N", 0.1667, 0.1667, 0.2403], ["N", 0.3333, 0.5, 0.2403], ["N", 0.5, 0.8333, 0.2403], ["N", 0.5, 0.3333, 0.2403], ["N", 0.6667, 0.6667, 0.2403], ["N", 0.8333, 1.0, 0.2403], ["N", 0.6667, 0.1667, 0.2403], ["N", 0.8333, 0.5, 0.2403], ["N", 0.0, 0.8333, 0.2403], ["N", 1.0, 0.3333, 0.2403], ["H", 0.3333, 1.0, 0.2625], ["H", 0.1667, 0.1667, 0.2625], ["H", 0.3333, 0.5, 0.2625], ["H", 0.5, 0.8333, 0.2625], ["H", 0.6667, 0.6667, 0.2625], ["H", 0.6667, 0.1667, 0.2625], ["H", 0.8333, 0.5, 0.2625], ["H", 0.0, 0.8333, 0.2625], ["H", 1.0, 0.3333, 0.2625], ["O", 0.0504, 0.6268, 0.753], ["O", 0.3216, 0.998, 0.7584], ["Zr", 0.5314, 0.7488, 0.682], ["O", 0.4355, 0.7962, 0.9063], ["Zr", 0.1965, 0.9015, 0.8725], ["O", 0.8413, 0.1912, 0.6523], ["O", 0.8039, 0.8267, 0.9179], ["Ti", 0.1143, 0.2644, 0.7648], ["O", 0.6766, 0.3381, 0.6525], ["O", 0.0355, 0.9314, 0.8905], ["Zr", 0.4842, 0.1598, 0.9349], ["O", 0.1907, 0.4728, 0.7568], ["O", 0.4985, 0.5102, 0.961], ["O", 0.5114, 0.1528, 0.8082], ["Zr", 0.3991, 0.3771, 0.8766], ["O", 0.1812, 0.7746, 0.8029], ["O", 0.833, 0.3109, 0.7016], ["O", 0.5471, 0.5719, 0.8063], ["O", 0.8013, 0.5205, 0.8224], ["Ti", 0.5053, 0.9459, 0.8853], ["Ti", 0.6038, 0.5737, 0.7284], ["O", 0.5439, 0.3657, 0.851], ["O", 0.5254, 0.8927, 0.8125], ["O", 0.5206, 0.3207, 0.9087], ["Zr", 0.7375, 0.6754, 0.8229], ["O", 0.5995, 0.9451, 0.6975], ["Ti", 0.7776, 0.1859, 0.7644], ["O", 0.13, 0.7973, 0.9616], ["O", 0.6929, 0.7225, 0.7007], ["Zr", 0.0075, 0.3589, 0.6759], ["O", 0.0264, 0.0013, 0.9565], ["O", 0.8112, 0.6633, 0.9613], ["O", 0.4078, 0.5295, 0.6984], ["O", 0.3446, 0.6956, 0.6533], ["Zr", 0.8749, 0.5085, 0.7334], ["O", 0.1862, 0.5717, 0.9202], ["O", 0.6234, 0.1034, 0.9112], ["Zr", 0.2916, 0.7921, 0.9362], ["O", 0.0167, 0.9013, 0.7176], ["O", 0.9247, 0.03, 0.842], ["Zr", 0.897, 0.804, 0.6842], ["O", 0.1078, 0.5475, 0.702], ["O", 0.3357, 0.1915, 0.6481], ["O", 0.9386, 0.1964, 0.7501], ["Zr", 0.9654, 0.7908, 0.9306], ["O", 0.0866, 0.0696, 0.7776], ["Ti", 0.853, 0.916, 0.8844], ["O", 0.9024, 0.1745, 0.9607], ["O", 0.6448, 0.8212, 0.6481], ["Zr", 0.3189, 0.3296, 0.6793], ["O", 0.851, 0.5919, 0.6947], ["Zr", 0.106, 0.0978, 0.8224], ["O", 0.4922, 0.11, 0.7028], ["Zr", 0.7324, 0.9939, 0.8265], ["O", 0.3439, 0.1608, 0.9604], ["O", 0.3809, 0.9173, 0.8541], ["O", 0.5088, 0.5444, 0.9082], ["Zr", 0.6603, 0.3116, 0.8302], ["O", 0.252, 0.8657, 0.7017], ["O", 0.7419, 0.5789, 0.7486], ["Ti", 0.0014, 0.658, 0.8209], ["O", 0.8832, 0.3532, 0.912], ["O", 0.646, 0.3411, 0.958], ["O", 0.785, 0.1636, 0.8035], ["Zr", 0.0223, 0.5436, 0.8954], ["O", 0.9792, 0.9476, 0.6532], ["O", 0.5087, 0.4778, 0.6515], ["O", 0.5034, 0.6362, 0.7487], ["O", 0.1534, 0.348, 0.7029], ["Zr", 0.1836, 0.047, 0.7412], ["O", 0.9453, 0.7822, 0.8122], ["Zr", 0.0497, 0.1785, 0.9359], ["O", 0.2394, 0.3198, 0.911], ["O", 0.3055, 0.5975, 0.8075], ["O", 0.3683, 0.7846, 0.7666], ["O", 0.3538, 0.9895, 0.9059], ["O", 0.5025, 0.0422, 0.6495], ["O", 0.2522, 0.2597, 0.7448], ["O", 0.0485, 0.5256, 0.6504], ["Ti", 0.2101, 0.7063, 0.6773], ["O", 0.0395, 0.5128, 0.8065], ["Ti", 0.2583, 0.5263, 0.7204], ["O", 0.1214, 0.2877, 0.8043], ["Ti", 0.6773, 0.4866, 0.67], ["O", 0.7172, 0.8364, 0.8015], ["O", 0.1684, 0.3296, 0.6509], ["Zr", 0.6496, 0.507, 0.9307], ["O", 0.0625, 0.445, 0.8645], ["Zr", 0.4283, 0.9224, 0.7325], ["O", 0.2615, 0.1401, 0.6993], ["O", 0.1227, 0.76, 0.9094], ["Ti", 0.1736, 0.6226, 0.781], ["Zr", 0.6645, 0.1397, 0.6811], ["O", 0.3682, 0.5255, 0.8611], ["O", 0.9165, 0.1153, 0.9005], ["Zr", 0.3364, 0.5087, 0.9331], ["Zr", 0.3313, 0.0349, 0.6735], ["O", 0.8504, 0.5942, 0.9107], ["O", 0.3558, 0.7226, 0.7082], ["O", 0.1884, 0.8352, 0.6507], ["O", 0.7421, 0.2356, 0.8585], ["O", 0.7775, 0.3469, 0.7603], ["O", 0.6151, 0.0403, 0.7517], ["O", 0.5627, 0.4193, 0.7028], ["O", 0.449, 0.9711, 0.9598], ["O", 0.3505, 0.6732, 0.9624], ["Zr", 0.3798, 0.9504, 0.8063], ["Zr", 0.5005, 0.7087, 0.7898], ["O", 0.0636, 0.6967, 0.8585], ["O", 0.7515, 0.7644, 0.8607], ["O", 0.795, 0.6518, 0.6482], ["O", 0.6779, 0.9697, 0.8704], ["Zr", 0.1979, 0.4403, 0.8373], ["Ti", 0.7955, 0.1931, 0.8933], ["O", 0.2175, 0.0062, 0.8345], ["O", 0.2246, 0.2601, 0.8503], ["O", 0.1855, 0.3563, 0.9617]]}, "structure_after_r2scan": {"lattice_angstrom": [[9.567, 5.524, 0.0], [-9.567, 5.524, 0.0], [0.0, 0.0, 45.9]], "sites_fractional": [["Ga", 0.0099, 0.5072, 0.6119], ["Ga", 0.1713, 0.8355, 0.6105], ["Ga", 0.9996, 0.9947, 0.6149], ["Ga", 0.1703, 0.3341, 0.6115], ["Ga", 0.3393, 0.6724, 0.6113], ["Ga", 0.3369, 0.1732, 0.6096], ["Ga", 0.5064, 0.5027, 0.6109], ["Ga", 0.6716, 0.8352, 0.6087], ["Ga", 0.5033, 0.0056, 0.6107], ["Ga", 0.671, 0.3332, 0.6108], ["Ga", 0.834, 0.6674, 0.6095], ["Ga", 0.8413, 0.172, 0.6122], ["N", 0.1735, 0.6711, 0.5967], ["N", 0.336, 0.0044, 0.5969], ["N", 0.164, 0.1641, 0.598], ["N", 0.3381, 0.5034, 0.5982], ["N", 0.504, 0.839, 0.597], ["N", 0.5064, 0.336, 0.5964], ["N", 0.6686, 0.6667, 0.5954], ["N", 0.8405, 0.0052, 0.5981], ["N", 0.6736, 0.1693, 0.5973], ["N", 0.8394, 0.5006, 0.5977], ["N", 0.0034, 0.8333, 0.5975], ["N", 0.006, 0.3385, 0.5977], ["Ga", 0.1674, 0.6671, 0.5546], ["Ga", 0.3336, 0.0005, 0.5546], ["Ga", 0.1651, 0.1656, 0.5554], ["Ga", 0.334, 0.5005, 0.5552], ["Ga", 0.5001, 0.8341, 0.5546], ["Ga", 0.5011, 0.3339, 0.5544], ["Ga", 0.6665, 0.6661, 0.5539], ["Ga", 0.8355, 0.0017, 0.5554], ["Ga", 0.6679, 0.1671, 0.5549], ["Ga", 0.8344, 0.4999, 0.555], ["Ga", 0.0006, 0.8341, 0.555], ["Ga", 0.0007, 0.3341, 0.5552], ["N", 0.0, 0.5, 0.5407], ["N", 0.1667, 0.8333, 0.5407], ["N", 0.0, 0.0, 0.5407], ["N", 0.1667, 0.3333, 0.5407], ["N", 0.3333, 0.6667, 0.5407], ["N", 0.3333, 0.1667, 0.5407], ["N", 0.5, 0.5, 0.5407], ["N", 0.6667, 0.8333, 0.5407], ["N", 0.5, 0.0, 0.5407], ["N", 0.6667, 0.3333, 0.5407], ["N", 0.8333, 0.6667, 0.5407], ["N", 0.8333, 0.1667, 0.5407], ["Ga", 0.0, 0.5, 0.4981], ["Ga", 0.1667, 0.8333, 0.4981], ["Ga", 0.0, 0.0, 0.4981], ["Ga", 0.1667, 0.3333, 0.4981], ["Ga", 0.3333, 0.6667, 0.4981], ["Ga", 0.3333, 0.1667, 0.4981], ["Ga", 0.5, 0.5, 0.4981], ["Ga", 0.6667, 0.8333, 0.4981], ["Ga", 0.5, 0.0, 0.4981], ["Ga", 0.6667, 0.3333, 0.4981], ["Ga", 0.8333, 0.6667, 0.4981], ["Ga", 0.8333, 0.1667, 0.4981], ["N", 0.1667, 0.6667, 0.4842], ["N", 0.3333, 1.0, 0.4842], ["N", 0.1667, 0.1667, 0.4842], ["N", 0.3333, 0.5, 0.4842], ["N", 0.5, 0.8333, 0.4842], ["N", 0.5, 0.3333, 0.4842], ["N", 0.6667, 0.6667, 0.4842], ["N", 0.8333, 1.0, 0.4842], ["N", 0.6667, 0.1667, 0.4842], ["N", 0.8333, 0.5, 0.4842], ["N", 0.0, 0.8333, 0.4842], ["N", 1.0, 0.3333, 0.4842], ["Ga", 0.1667, 0.6667, 0.4415], ["Ga", 0.3333, 1.0, 0.4415], ["Ga", 0.1667, 0.1667, 0.4415], ["Ga", 0.3333, 0.5, 0.4415], ["Ga", 0.5, 0.8333, 0.4415], ["Ga", 0.5, 0.3333, 0.4415], ["Ga", 0.6667, 0.6667, 0.4415], ["Ga", 0.8333, 1.0, 0.4415], ["Ga", 0.6667, 0.1667, 0.4415], ["Ga", 0.8333, 0.5, 0.4415], ["Ga", 0.0, 0.8333, 0.4415], ["Ga", 1.0, 0.3333, 0.4415], ["N", 0.0, 0.5, 0.4276], ["N", 0.1667, 0.8333, 0.4276], ["N", 0.0, 0.0, 0.4276], ["N", 0.1667, 0.3333, 0.4276], ["N", 0.3333, 0.6667, 0.4276], ["N", 0.3333, 0.1667, 0.4276], ["N", 0.5, 0.5, 0.4276], ["N", 0.6667, 0.8333, 0.4276], ["N", 0.5, 0.0, 0.4276], ["N", 0.6667, 0.3333, 0.4276], ["N", 0.8333, 0.6667, 0.4276], ["N", 0.8333, 0.1667, 0.4276], ["Ga", 0.0, 0.5, 0.3849], ["Ga", 0.1667, 0.8333, 0.3849], ["Ga", 0.0, 0.0, 0.3849], ["Ga", 0.1667, 0.3333, 0.3849], ["Ga", 0.3333, 0.6667, 0.3849], ["Ga", 0.3333, 0.1667, 0.3849], ["Ga", 0.5, 0.5, 0.3849], ["Ga", 0.6667, 0.8333, 0.3849], ["Ga", 0.5, 0.0, 0.3849], ["Ga", 0.6667, 0.3333, 0.3849], ["Ga", 0.8333, 0.6667, 0.3849], ["Ga", 0.8333, 0.1667, 0.3849], ["N", 0.1667, 0.6667, 0.371], ["N", 0.3333, 1.0, 0.371], ["N", 0.1667, 0.1667, 0.371], ["N", 0.3333, 0.5, 0.371], ["N", 0.5, 0.8333, 0.371], ["N", 0.5, 0.3333, 0.371], ["N", 0.6667, 0.6667, 0.371], ["N", 0.8333, 1.0, 0.371], ["N", 0.6667, 0.1667, 0.371], ["N", 0.8333, 0.5, 0.371], ["N", 0.0, 0.8333, 0.371], ["N", 1.0, 0.3333, 0.371], ["H", 0.3333, 1.0, 0.3488], ["H", 0.1667, 0.1667, 0.3488], ["H", 0.3333, 0.5, 0.3488], ["H", 0.5, 0.8333, 0.3488], ["H", 0.6667, 0.6667, 0.3488], ["H", 0.6667, 0.1667, 0.3488], ["H", 0.8333, 0.5, 0.3488], ["H", 0.0, 0.8333, 0.3488], ["H", 1.0, 0.3333, 0.3488], ["Ga", 0.998, 0.4999, 0.0067], ["Ga", 0.1591, 0.8321, 0.0002], ["Ga", 0.9989, 0.9971, 0.9968], ["Ga", 0.1647, 0.3338, 0.0007], ["Ga", 0.3319, 0.6625, 0.0016], ["Ga", 0.3274, 0.1638, 0.9994], ["Ga", 0.4931, 0.4951, 0.9999], ["Ga", 0.6639, 0.8308, 0.0067], ["Ga", 0.4883, 0.9936, 0.9983], ["Ga", 0.658, 0.33, 0.997], ["Ga", 0.8277, 0.6652, 0.9999], ["Ga", 0.8339, 0.1651, 0.9976], ["N", 0.1656, 0.6666, 0.0149], ["N", 0.3261, 0.9963, 0.0147], ["N", 0.1601, 0.1638, 0.0135], ["N", 0.3306, 0.4977, 0.0154], ["N", 0.4979, 0.8334, 0.0144], ["N", 0.4963, 0.3308, 0.0141], ["N", 0.6607, 0.6625, 0.0148], ["N", 0.8327, 0.9976, 0.0133], ["N", 0.6632, 0.1631, 0.0109], ["N", 0.8275, 0.496, 0.013], ["N", 0.9927, 0.8315, 0.014], ["N", 0.9962, 0.3323, 0.0146], ["Ga", 0.1678, 0.6683, 0.0574], ["Ga", 0.3324, 0.0001, 0.0564], ["Ga", 0.1661, 0.1657, 0.0558], ["Ga", 0.3333, 0.4993, 0.057], ["Ga", 0.4988, 0.8343, 0.0572], ["Ga", 0.4991, 0.3325, 0.056], ["Ga", 0.6655, 0.6646, 0.0572], ["Ga", 0.8357, 0.0013, 0.0564], ["Ga", 0.6661, 0.1663, 0.0548], ["Ga", 0.8304, 0.4989, 0.0566], ["Ga", 0.9994, 0.8341, 0.0561], ["Ga", 0.9999, 0.3319, 0.0571], ["N", 0.0, 0.5, 0.0705], ["N", 0.1667, 0.8333, 0.0705], ["N", 0.0, 0.0, 0.0705], ["N", 0.1667, 0.3333, 0.0705], ["N", 0.3333, 0.6667, 0.0705], ["N", 0.3333, 0.1667, 0.0705], ["N", 0.5, 0.5, 0.0705], ["N", 0.6667, 0.8333, 0.0705], ["N", 0.5, 0.0, 0.0705], ["N", 0.6667, 0.3333, 0.0705], ["N", 0.8333, 0.6667, 0.0705], ["N", 0.8333, 0.1667, 0.0705], ["Ga", 0.0, 0.5, 0.1132], ["Ga", 0.1667, 0.8333, 0.1132], ["Ga", 0.0, 0.0, 0.1132], ["Ga", 0.1667, 0.3333, 0.1132], ["Ga", 0.3333, 0.6667, 0.1132], ["Ga", 0.3333, 0.1667, 0.1132], ["Ga", 0.5, 0.5, 0.1132], ["Ga", 0.6667, 0.8333, 0.1132], ["Ga", 0.5, 0.0, 0.1132], ["Ga", 0.6667, 0.3333, 0.1132], ["Ga", 0.8333, 0.6667, 0.1132], ["Ga", 0.8333, 0.1667, 0.1132], ["N", 0.1667, 0.6667, 0.1271], ["N", 0.3333, 1.0, 0.1271], ["N", 0.1667, 0.1667, 0.1271], ["N", 0.3333, 0.5, 0.1271], ["N", 0.5, 0.8333, 0.1271], ["N", 0.5, 0.3333, 0.1271], ["N", 0.6667, 0.6667, 0.1271], ["N", 0.8333, 1.0, 0.1271], ["N", 0.6667, 0.1667, 0.1271], ["N", 0.8333, 0.5, 0.1271], ["N", 0.0, 0.8333, 0.1271], ["N", 1.0, 0.3333, 0.1271], ["Ga", 0.1667, 0.6667, 0.1697], ["Ga", 0.3333, 1.0, 0.1697], ["Ga", 0.1667, 0.1667, 0.1697], ["Ga", 0.3333, 0.5, 0.1697], ["Ga", 0.5, 0.8333, 0.1697], ["Ga", 0.5, 0.3333, 0.1697], ["Ga", 0.6667, 0.6667, 0.1697], ["Ga", 0.8333, 1.0, 0.1697], ["Ga", 0.6667, 0.1667, 0.1697], ["Ga", 0.8333, 0.5, 0.1697], ["Ga", 0.0, 0.8333, 0.1697], ["Ga", 1.0, 0.3333, 0.1697], ["N", 0.0, 0.5, 0.1837], ["N", 0.1667, 0.8333, 0.1837], ["N", 0.0, 0.0, 0.1837], ["N", 0.1667, 0.3333, 0.1837], ["N", 0.3333, 0.6667, 0.1837], ["N", 0.3333, 0.1667, 0.1837], ["N", 0.5, 0.5, 0.1837], ["N", 0.6667, 0.8333, 0.1837], ["N", 0.5, 0.0, 0.1837], ["N", 0.6667, 0.3333, 0.1837], ["N", 0.8333, 0.6667, 0.1837], ["N", 0.8333, 0.1667, 0.1837], ["Ga", 0.0, 0.5, 0.2263], ["Ga", 0.1667, 0.8333, 0.2263], ["Ga", 0.0, 0.0, 0.2263], ["Ga", 0.1667, 0.3333, 0.2263], ["Ga", 0.3333, 0.6667, 0.2263], ["Ga", 0.3333, 0.1667, 0.2263], ["Ga", 0.5, 0.5, 0.2263], ["Ga", 0.6667, 0.8333, 0.2263], ["Ga", 0.5, 0.0, 0.2263], ["Ga", 0.6667, 0.3333, 0.2263], ["Ga", 0.8333, 0.6667, 0.2263], ["Ga", 0.8333, 0.1667, 0.2263], ["N", 0.1667, 0.6667, 0.2403], ["N", 0.3333, 1.0, 0.2403], ["N", 0.1667, 0.1667, 0.2403], ["N", 0.3333, 0.5, 0.2403], ["N", 0.5, 0.8333, 0.2403], ["N", 0.5, 0.3333, 0.2403], ["N", 0.6667, 0.6667, 0.2403], ["N", 0.8333, 1.0, 0.2403], ["N", 0.6667, 0.1667, 0.2403], ["N", 0.8333, 0.5, 0.2403], ["N", 0.0, 0.8333, 0.2403], ["N", 1.0, 0.3333, 0.2403], ["H", 0.3333, 1.0, 0.2625], ["H", 0.1667, 0.1667, 0.2625], ["H", 0.3333, 0.5, 0.2625], ["H", 0.5, 0.8333, 0.2625], ["H", 0.6667, 0.6667, 0.2625], ["H", 0.6667, 0.1667, 0.2625], ["H", 0.8333, 0.5, 0.2625], ["H", 0.0, 0.8333, 0.2625], ["H", 1.0, 0.3333, 0.2625], ["O", 0.0007, 0.5809, 0.7554], ["O", 0.3152, 0.9778, 0.7618], ["Zr", 0.5446, 0.7572, 0.68], ["O", 0.4289, 0.7912, 0.9079], ["Zr", 0.1742, 0.8795, 0.873], ["O", 0.8532, 0.2024, 0.6526], ["O", 0.7862, 0.8083, 0.9163], ["Ti", 0.1013, 0.2614, 0.7624], ["O", 0.6754, 0.3358, 0.6522], ["O", 0.0171, 0.9156, 0.8898], ["Zr", 0.4664, 0.1506, 0.9342], ["O", 0.1644, 0.4509, 0.7561], ["O", 0.4874, 0.5027, 0.9605], ["O", 0.4902, 0.1473, 0.814], ["Zr", 0.3814, 0.3748, 0.8746], ["O", 0.1601, 0.7563, 0.8005], ["O", 0.8399, 0.318, 0.702], ["O", 0.5119, 0.5476, 0.8053], ["O", 0.7848, 0.5041, 0.8163], ["Ti", 0.4897, 0.9389, 0.8863], ["Ti", 0.5843, 0.5547, 0.7267], ["O", 0.5646, 0.4203, 0.8507], ["O", 0.4901, 0.8721, 0.8099], ["O", 0.5003, 0.3076, 0.9073], ["Zr", 0.6948, 0.6372, 0.8247], ["O", 0.6416, 0.9593, 0.6931], ["Ti", 0.7557, 0.1434, 0.7652], ["O", 0.1187, 0.7883, 0.9619], ["O", 0.6854, 0.7186, 0.7033], ["Zr", 0.0235, 0.3672, 0.6784], ["O", 0.0117, 0.9918, 0.9561], ["O", 0.7991, 0.6539, 0.961], ["O", 0.4074, 0.5376, 0.6964], ["O", 0.3557, 0.7022, 0.6518], ["Zr", 0.8288, 0.4667, 0.7348], ["O", 0.1762, 0.5645, 0.9193], ["O", 0.6088, 0.0992, 0.9112], ["Zr", 0.277, 0.7816, 0.9362], ["O", 0.0061, 0.8919, 0.7172], ["O", 0.9054, 0.0168, 0.8416], ["Zr", 0.886, 0.8007, 0.6839], ["O", 0.1327, 0.5598, 0.7027], ["O", 0.3364, 0.1897, 0.6495], ["O", 0.919, 0.1656, 0.7497], ["Zr", 0.9477, 0.7769, 0.93], ["O", 0.0712, 0.0233, 0.7792], ["Ti", 0.837, 0.9055, 0.8833], ["O", 0.8915, 0.1645, 0.961], ["O", 0.6665, 0.81, 0.6472], ["Zr", 0.3181, 0.3279, 0.681], ["O", 0.8174, 0.5733, 0.6981], ["Zr", 0.0843, 0.0771, 0.8212], ["O", 0.4961, 0.0936, 0.7048], ["Zr", 0.7026, 0.9548, 0.8263], ["O", 0.3282, 0.1537, 0.9603], ["O", 0.3593, 0.8976, 0.8557], ["O", 0.4928, 0.5353, 0.9074], ["Zr", 0.6466, 0.3148, 0.8321], ["O", 0.2443, 0.8633, 0.7031], ["O", 0.6959, 0.5348, 0.751], ["Ti", 0.9835, 0.6491, 0.8199], ["O", 0.8762, 0.3393, 0.9154], ["O", 0.6302, 0.3306, 0.9574], ["O", 0.7619, 0.1289, 0.8045], ["Zr", 0.0046, 0.5246, 0.8954], ["O", 0.9785, 0.9472, 0.6539], ["O", 0.5133, 0.4825, 0.6508], ["O", 0.4625, 0.5927, 0.7477], ["O", 0.1641, 0.3505, 0.7057], ["Zr", 0.1705, 0.0253, 0.7424], ["O", 0.9146, 0.7644, 0.8179], ["Zr", 0.0359, 0.1698, 0.9353], ["O", 0.224, 0.3116, 0.9103], ["O", 0.2817, 0.5791, 0.8068], ["O", 0.3226, 0.7181, 0.7576], ["O", 0.3343, 0.9753, 0.9068], ["O", 0.5052, 0.0418, 0.6501], ["O", 0.2359, 0.2329, 0.749], ["O", 0.059, 0.5325, 0.6516], ["Ti", 0.2201, 0.7096, 0.6762], ["O", 0.0253, 0.4914, 0.8095], ["Ti", 0.2847, 0.5529, 0.7239], ["O", 0.0958, 0.261, 0.8026], ["Ti", 0.6709, 0.4813, 0.6693], ["O", 0.685, 0.8023, 0.8005], ["O", 0.1713, 0.3336, 0.6518], ["Zr", 0.6319, 0.496, 0.9296], ["O", 0.0366, 0.4142, 0.8662], ["Zr", 0.4154, 0.9114, 0.7338], ["O", 0.2633, 0.1366, 0.7015], ["O", 0.1037, 0.7435, 0.9096], ["Ti", 0.1435, 0.5936, 0.7801], ["Zr", 0.6744, 0.1415, 0.6802], ["O", 0.3339, 0.5119, 0.8613], ["O", 0.8965, 0.0988, 0.9007], ["Zr", 0.3221, 0.4999, 0.9323], ["Zr", 0.3344, 0.0346, 0.6753], ["O", 0.8325, 0.5786, 0.9104], ["O", 0.3784, 0.745, 0.7047], ["O", 0.197, 0.8408, 0.6508], ["O", 0.7347, 0.2598, 0.8622], ["O", 0.7345, 0.2914, 0.7588], ["O", 0.5985, 0.9836, 0.7537], ["O", 0.5376, 0.4017, 0.7013], ["O", 0.4366, 0.9639, 0.96], ["O", 0.3355, 0.6633, 0.9624], ["Zr", 0.3529, 0.9466, 0.8101], ["Zr", 0.4704, 0.6869, 0.7879], ["O", 0.0452, 0.6755, 0.8581], ["O", 0.7161, 0.7651, 0.8585], ["O", 0.8068, 0.6458, 0.649], ["O", 0.659, 0.9747, 0.8694], ["Zr", 0.1658, 0.4197, 0.8355], ["Ti", 0.7828, 0.1886, 0.8935], ["O", 0.1999, 0.985, 0.8348], ["O", 0.2167, 0.248, 0.848], ["O", 0.1736, 0.3482, 0.9613]]}, "definitions": "The barrier for holes is the channel's valence edge less the insulator's, and that for electrons is the insulator's conduction edge less the channel's. By our own rule, the glass's valence edge passes over one filled level for every 20 anions, which in oxides usually puts it 0.2 to 0.7 eV under the highest, and with nitrogen can put it further. Its conduction edge passes over up to as many empty levels that are spread over fewer than ten atoms.", "run_times": ["r²SCAN and HSE06 on the channel's crystal (4 atoms): 11 s on 16 vCPUs (Intel Xeon).", "melt, quench and vibrations of the glass with PET-MAD, 6 runs (99 atoms): 1,515 to 1,631 s each on 4 vCPUs (AMD EPYC).", "r²SCAN relaxation of the glass in the DFT code, 6 runs (99 atoms): 95 to 451 s each on 16 vCPUs (AMD EPYC, Intel Xeon).", "levels of the glass in the DFT code, once with HSE06 and twice with dielectric-dependent PBE0, 6 runs (99 atoms): 178 to 382 s each on 16 vCPUs (AMD EPYC, Intel Xeon).", "melt and quench of the insulator on the channel with PET-MAD, 10 runs (285 atoms): 731 to 1,541 s each on 16 vCPUs (AMD EPYC, Intel Xeon).", "r²SCAN relaxation of the stack in the DFT code, 10 runs (375 atoms): 369 to 845 s each on 16 vCPUs (AMD EPYC, Intel Xeon)."]}